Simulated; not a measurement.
{"step": "AlH2(EtCp)* → AlH2* + (EtCp)*", "abbreviations": {"EtCp": "ethylcyclopentadienyl, C7H9"}, "face": "IrAl(110)", "about": "Part of a network of reactions for the thermal atomic layer deposition of IrAl on itself. The slab was cut from the crystal at rev-vdW-DF2's lattice (a = 3.006 Å), and is 6.5 Å thick, with its lowest 50% of atoms held and Al and Ir outermost. In rev-vdW-DF2 it had the lowest surface energy, by only 1 to 3%, of 8 endings of 5 low-index faces that aren't polar, each in its smallest cell, at chemical potentials midway between those of the film's equilibria with its two neighbouring solids. In rev-vdW-DF2's tests of this slab with Cl, CO and an adatom, a finer k-mesh than the energies' moved an energy of adsorption by up to 0.04 eV (2.2%), a wider cell (where the site was the same) by 0.02 eV (1.0%), and more held layers by 0.08 eV (4.1%), where the percentages are of those energies' mean size.", "method": "Plane-wave PAW DFT in our DFT code. rev-vdW-DF2 made the structures and vibrations, from starts that learned potentials proposed, and r²SCAN+rVV10, optB88-vdW and RPBE are single points on those structures. optB88-vdW is close kin to rev-vdW-DF2, so their agreement shows little, and RPBE has no dispersion, so it binds large fragments too weakly. A star marks what is adsorbed. Each fragment is alone in its cell on a clean face, where a film that grows is crowded and rough. Energies are electronic, with no zero-point energy unless they say so. The slab is Al32Ir32, with its lowest 32 atoms held, in a cell of 1.02 nm² by 25 Å, with a dipole correction. Its k-mesh is 2×2 shifted for structures and 3×3 for energies, which are extrapolated from a Gaussian smearing of 0.2 eV. Each energy had a search for lower electronic states. rev-vdW-DF2's also tested for a magnet, and the other methods have spin only where it found one. Wavenumbers are with the slab held still, so by the reduced mass the stretch of a bond to one of its atoms is too low, by up to about half where that atom is much the lighter. Reactants and products are each at their lowest found, and apart, from runs that aren't among those timed here. Free molecules and solids were relaxed in rev-vdW-DF2 too, in cells and meshes of their own, and each method has one cutoff for them and the slab. Atoms count as bonded within 1.22 times the sum of their covalent radii plus 0.1 Å, and hollows of different stacking aren't told apart.", "search": "The learned potential PET-MAD began 32 scans, and refined the lowest, which it also tried at 24 other places. Another learned potential climbed from 32 copies of the lowest tops. DFT tried 2 of the lowest paths, and a lower one may exist. Moves between sites and conformers are taken to be faster than the step. One calculator jumped between all these structures, which is the likely cause of any warning on its trajectory's energy.", "known_errors": ["Against 15 barriers of small molecules on Ru, Rh, Ir and NiAl, derived from measurements (three are those of functionals that match molecular beams, one of them RPBE), the mean absolute error was 0.41 eV (46% of the mean size) in rev-vdW-DF2, 0.50 (55%) in r²SCAN+rVV10, 0.35 (39%) in optB88-vdW and 0.16 (18%) in RPBE. On average rev-vdW-DF2 put the 7 from the gas 0.56 eV (77%) too low, the 5 splittings on the surface 0.29 eV (31%) too low and the 3 recombinations 0.28 eV (22%) too high. In rev-vdW-DF2, 29 differences between them of over 0.2 eV (0.87 on average) were 58% off, and 86% had the right sign. So rev-vdW-DF2 missed our pass mark (0.2 eV and 25%, with differences under 50% off and 85% right in sign). RPBE met it. Trends between faces are barely tested. No measured case had a halogen, a precursor or a large ligand, or was on Mo or a silicide.", "In all 26 whole reactions that were checked against tabulated enthalpies (of metal halides, carbonyls and RuO₄), all four methods put the way from the gaseous precursor to the film too far uphill, by a mean 1.6 to 1.9 eV a molecule (47% to 57% of the mean size). Their spread doesn't show this error, and how it's shared among the steps is unknown.", "A random 162 steps were searched again on PET-MAD alone, about three times as hard and from another seed. In rev-vdW-DF2 its top was over 0.1 eV lower (about 14% of a typical barrier) in 24, and that much higher in 11. Only 10 of the lower ones were converged saddles that lead to the products, and those were at most 0.5 eV lower.", "As a test of the program alone, VASP made r²SCAN+rVV10 single points on the same structures for 1099 steps of smaller fragments without spin. Its barriers differed from our DFT code's by a mean 0.004 eV (0.6% of their mean size), and by at most 0.03."], "outcome": "On the lowest proposed path DFT couldn't converge this step's saddle, so the barrier is only an estimate, which may be too high or too low. The top is no stationary point: DFT relaxed it with its reacting coordinates held where PET-MAD's path was highest, and with springs on any other bond within the adsorbate that was about to part. ", "reaction_energy_eV": {"rev-vdW-DF2": -0.64, "r²SCAN+rVV10": -0.73, "optB88-vdW": -0.52, "RPBE": -0.51, "range": "0.22 eV, 37% of their mean size (0.21 eV without RPBE)", "signs": "agree"}, "in_rev-vdW-DF2": {"apart": {"AlH2(EtCp)*": "Al to 2 Al and 2 Ir; C to 1 Ir; H to 1 Ir", "AlH2*": "Al to 2 Al and 2 Ir; H to 1 Ir", "(EtCp)*": "C to 1 Ir (×3)"}, "at_the_top": {"bonds_to_the_slab_Å": {"Al1–Ir(s)": [2.47, 2.54], "Al1–Al(s)": [2.89, 3.02], "C14–Ir(s)": [2.27], "H18–Ir(s)": [1.65]}, "own_bonds_Å": {"C2–C6": 1.52, "C6–C9": 1.5, "Al1–C10": 2.45, "C9–C10": 1.46, "C10–C12": 1.4, "C12–C14": 1.45, "C9–C16": 1.38, "C14–C16": 1.47, "Al1–H18": 1.9, "Al1–H19": 1.59}, "bader_charge_e": 0.62, "bader_charges_e": {"Al1": 2.02, "C2": 0.02, "C6": 0.06, "C9": -0.03, "C10": -0.3, "C12": -0.09, "C14": -0.12, "C16": -0.15}, "work_function_eV": {"clean": 5.22, "with_it": 4.44}, "d_band_centre_of_the_bonded_atoms_when_clean_eV": -1.69, "largest_move_of_a_slab_atom_Å": 0.15, "wavenumbers_cm-1": "50 54 71 93 105 123 166 202 202 233 262 306 326 331 412 495 565 588 608 622 713 722 751 803 815 854 896 910 975 987 1014 1029 1050 1061 1160 1201 1244 1267 1316 1349 1363 1388 1408 1442 1449 1504 1833 1905 2903 2916 2923 2986 3005 3013 3063 3095 3102"}}, "notes": ["No barrier was sought between the gas and its adsorbed state."], "doubts": ["Some of these results are doubtful; see the notes after them."], "notes_on_the_results": {"doubts": ["AlH2(EtCp)* is 0.12 eV higher in rev-vdW-DF2 in the lowest pose found with no bond past the usual limit.", "AlH2(EtCp)* has a pose 0.74 eV lower in rev-vdW-DF2 that counts as broken, though its Al–H distance is only 2.25 Å, so its energy depends on where a bond is taken to end.", "AlH2* is 0.77 eV higher in rev-vdW-DF2 in the lowest pose found with no bond past the usual limit."]}, "run_times": ["a search for a fragment's poses with the learned potential PET-MAD (83 atoms): 709 s on 16 vCPUs (Intel Xeon).", "a search for a step's saddles with the learned potential PET-MAD (83 atoms): 1,258 s on 16 vCPUs (AMD EPYC).", "rev-vdW-DF2 search for a saddle and its ends in our DFT code, with the learned potential PET-MAD choosing the steps (83 atoms): 1,629 s on 16 vCPUs (Intel Xeon).", "rev-vdW-DF2 relaxation of a slab in our DFT code (64 atoms): 18 s on 16 vCPUs (AMD EPYC).", "rev-vdW-DF2 single point on a slab in our DFT code, with a search for lower electronic states, 3 runs (64 to 83 atoms): 13 to 578 s each on 16 vCPUs (AMD EPYC, Intel Xeon).", "r²SCAN+rVV10 single point on a slab in our DFT code, with a search for lower electronic states, 2 runs (64 to 83 atoms): 79 to 103 s each on 16 vCPUs (AMD EPYC).", "optB88-vdW single point on a slab in our DFT code, with a search for lower electronic states, 2 runs (64 to 83 atoms): 30 to 140 s each on 16 vCPUs (AMD EPYC, Intel Xeon).", "RPBE single point on a slab in our DFT code, with a search for lower electronic states, 2 runs (64 to 83 atoms): 19 to 73 s each on 16 vCPUs (AMD EPYC, Intel Xeon).", "searches for saddles and their ends with a learned potential, and not DFT (83 atoms): 29 s on one shared H100.", "rev-vdW-DF2 force constants of an adsorbate by finite differences in our DFT code, 4 runs (83 atoms): 213 to 1,037 s each on 16 vCPUs (AMD EPYC, Intel Xeon)."]}